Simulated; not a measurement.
{"formula": "V3Ga", "space_group": "P4/mmm", "property": "electric field gradients and quadrupole couplings", "method": {"name": "r²SCAN", "program": "dft", "known_error": "In our tests on 74 crystals, none a known magnet or with a U, 83 quadrupole couplings lay typically 10% from the measured ones, but small ones can be far off, and in four salts with nearly degenerate d orbitals Fe's Mössbauer splittings were mostly 1.6 to 3 times too large."}, "notes": ["The gradients are for atoms at rest. Vzz is the tensor's principal value of largest size. A coupling is the size of eQVzz/h, for the isotope's tabulated quadrupole moment Q (Stone, IAEA, INDC(NDS)-0833, 2021). A site's number counts its element's sites in the structure's order.", "The gradients are those of the magnetic state, whose order, uneven filling of the orbitals or slight distortion can give a site a gradient or an asymmetry that the structure's symmetry forbids. Where it makes a site's atoms differ, the largest is given. An NQR line leaves out the hyperfine field of that order, which would split it.", "The remaining notes are on the crystal's structure and ground state.", "r²SCAN can give a metal moments that are too large, or that the real one lacks, and can choose the wrong order."], "caution": "Some of these results are doubtful; see the notes after them.", "values": {"sites": {"V1": {"Vzz_1e21_V_per_m2": -3.38, "asymmetry": 0.0, "isotope": "51V", "quadrupole_coupling_size_MHz": 4.25, "highest_NQR_line_MHz": 0.91}, "V2": {"Vzz_1e21_V_per_m2": -3.24, "asymmetry": 0.76, "isotope": "51V", "quadrupole_coupling_size_MHz": 4.07, "highest_NQR_line_MHz": 0.819}, "Ga": {"Vzz_1e21_V_per_m2": 3.64, "asymmetry": 0.0, "Vzz_axis": "along c", "isotope": "69Ga", "quadrupole_coupling_size_MHz": 15.1, "highest_NQR_line_MHz": 7.53}}}, "structure": {"cell": {"a": 4.144, "c": 3.218}, "sites": [["V", "1a", 0, 0, 0], ["V", "2e", 0, 0.5, 0.5], ["Ga", "1c", 0.5, 0.5, 0]], "relaxed_in": "r²SCAN", "starting_structure": "a calculated one from the Alexandria database"}, "ground_state": {"method": "r²SCAN", "program": "dft", "energy_above_hull_meV_per_atom": 45, "magnetic_order": "antiferromagnetic"}, "notes_on_the_results": {"notes": ["By Löwdin's projections, Ga's p orbital along the axis of Vzz holds 0.85 electrons, and the two across it 1.02 each on average. These counts move charge from anions to cations, so they compare only between sites with like neighbours, and to about 0.03 electron. In our tests an imbalance of under 0.2 electron followed the gradient poorly.", "At V1 and V2, a coarser mesh of k-points may change the gradient by up to a quarter, or by 0.04 × 10²¹ V/m² where it is small.", "The remaining notes are on the crystal's structure and ground state.", "The crystal lies 45 meV per atom above another structure of this formula, one from our own calculations in space group Fm-3m.", "Another structure of this formula, one from the Materials Project in space group Pm-3n, lies 16 meV per atom below the crystal."]}, "run_times": {"this_property": ["r²SCAN single point with electric field gradients, 2 runs (8 atoms, spin-polarised): 19 s (1,690 k-points) and 44 s (3,528 k-points) on 16 vCPUs (AMD EPYC).", "r²SCAN single point (8 atoms, 1,960 k-points, spin-polarised): 68 s on 16 vCPUs (Intel Xeon).", "Together these used 35 vCPU-minutes."]}}